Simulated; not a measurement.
{"formula": "La2ZnRuO6", "space_group": "R-3", "property": "lattice thermal conductivity", "of": {"temperature_K": 600}, "method": {"name": "the phonons' Boltzmann equation with three-phonon, four-phonon and isotope scattering but none by spins, and wave-like tunnelling between branches, on forces from r²SCAN", "program": "The DFT code, phono3py 4.13 and FourPhonon 1.3, with our own scripts for the force constants", "known_error": "In our tests near 300 K, some in PBEsol, crystals that were too anharmonic for this method or had imaginary modes came out at 0.3 to 4 times the measured value."}, "notes": ["The crystal is taken as perfectly ordered, and any mixing of its elements on one kind of site, as in a solid solution, would usually lower the conductivity, and greatly if their masses differ widely.", "The forces are those of the ferromagnetic state that was calculated, at 0 K. Heat that the spins carry is left out, and so is their scattering of phonons. That scattering would lower the lattice's part, above all where the spins are disordered. In our test at 300 K, MnF₂, MnO and MnTe, and NiO and Fe₂O₃ with a U, came out at 0.7 to 1.4 times their measured conductivities, but Cr₂O₃ at 3.4 times.", "Wavevectors q are in the reciprocal axes of the conventional cell.", "The remaining notes are on the crystal's structure and ground state.", "r²SCAN can choose the wrong magnetic order, or give one to a crystal that really has none."], "caution": "Some of these results are doubtful; see the notes after them.", "structure": {"cell": {"a": 5.707, "c": 13.172}, "sites": [["La", "6c", 0, 0, 0.2519], ["Zn", "3a", 0, 0, 0], ["Ru", "3b", 0, 0, 0.5], ["O", "18f", 0.0057, 0.4224, 0.2482]], "relaxed_in": "r²SCAN", "starting_structure": "a calculated one from the Alexandria database"}, "values": {"conductivity_W_per_m_K": null}, "ground_state": {"method": "r²SCAN", "program": "dft", "energy_above_hull_meV_per_atom": 11, "magnetic_order": "ferromagnetic"}, "notes_on_the_results": {"notes": ["The conductivity isn't settled, since at 600 K the calculated widths of its phonons are on average 15.2% of their frequencies, counting none as over 100%, and we trust this perturbation theory only up to 8%. Without four-phonon scattering, whose calculated rates are unsure once they are so high, the mean width would be 9.2%. The fitted force constants give no imaginary phonon.", "The solution itself came to 1.30 W/(m K), as a mean over directions. That and the figures below may be far off, and count as no values. In our tests, crystals that were too anharmonic mostly came out at 0.4 to 0.9 times their measured conductivities, but CuI at 4 times. The force constants were fitted to the forces in 142 randomly displaced supercells, with Born charges found by perturbation theory with PBEsol+U, on the crystal as relaxed in that, with a U of 3.5 eV on Ru.", "By direction, the solution came to 1.29 W/(m K) in the plane of a and b, and 1.32 along c.", "The heat capacity is 3.18 MJ/(m³ K). In displacements as large as classical thermal motion's, the cubic forces are 22% of the harmonic ones. The strongest bonds set that figure, which says little of a loosely held atom. Over all the modes, most of which carry little heat, the phonons' widths are on average 15.2% of their frequencies, and would be 9.2% without four-phonon scattering. Four-phonon collisions make 31% of the scattering of those that carry the heat.", "Half of the heat is carried by phonons below 114 cm⁻¹, and nine tenths below 524, in a spectrum that reaches 687. Half is carried by free paths of over 0.52 nm, in modes that hold 6.1% of the heat capacity. Half is carried by phonons that are faster than 2.3 km/s, and half by those that live longer than 0.27 ps. These medians follow whichever modes still carry the heat, so more scattering can raise them.", "By frequency, in steps of 100 cm⁻¹ from zero, the shares of the heat are 47, 17, 7, 5, 10 and 12%, with 3% above 600. By branch, counted from the lowest at each wavevector, the first 6 carry 15, 21, 7, 1, 3 and 3%, and the other 24 together 49%.", "These are the 8 modes with the largest shares of the heat on this mesh of 1,215 wavevectors, each with its number of equivalent wavevectors, its frequency, speed and lifetime, and their joint share: branch 2 at q = (1/9, 0, 0), ×6, 21 cm⁻¹, 2.8 km/s, 5.5 ps, 2.6%; branch 1 at q = (1/9, 0, 0), ×6, 20 cm⁻¹, 2.7 km/s, 5.4 ps, 2.3%; branch 3 at q = (1/9, 0, 0), ×6, 45 cm⁻¹, 5.7 km/s, 1.1 ps, 2.1%; branch 1 at q = (0, 1/9, 1/5), ×6, 26 cm⁻¹, 2.8 km/s, 4.0 ps, 1.5%; branch 2 at q = (1/9, 0, 1/5), ×6, 26 cm⁻¹, 2.8 km/s, 4.0 ps, 1.5%; branch 1 at q = (1/9, 0, 1/5), ×6, 25 cm⁻¹, 2.7 km/s, 4.2 ps, 1.5%; branch 2 at q = (0, 1/9, 1/5), ×6, 27 cm⁻¹, 2.7 km/s, 3.4 ps, 1.2%; branch 2 at q = (0, 0, 1/5), ×2, 13 cm⁻¹, 2.6 km/s, 12 ps, 1.1%. The modes nearest Γ also stand for the longer waves that the mesh misses, so their shares, and those of the lowest frequencies, depend on the mesh. The four-phonon rates are sampled at random, so the lifetime and share of a mode that is scattered mostly that way can be far off.", "It would be 30% higher without four-phonon scattering, the same with one isotope of each element, and the same by relaxation times, which treat every collision as resisting the flow. Tunnelling between modes gives 57% of it, or 0.75 W/(m K), which is left out of the shares of the heat above. Our own correction for the longest sound waves, which phono3py's mesh samples poorly, gives 3% of the conductivity. In grains of 100 nm, whose walls scatter every phonon, it is 1.28 W/(m K), or 98% as much. That includes 0.75 W/(m K) of tunnelling, which was calculated again with the walls' scattering added to the modes' widths. Of the heat in those grains, tunnelling aside, half is carried below 127 cm⁻¹ and nine tenths below 525, and the lowest three branches carry 42%. With tunnelling, the conductivity within such a grain is 1.27 W/(m K) along a, 1.27 along b and 1.30 along c. Tunnelling isn't calculated again for the mean values without four-phonon scattering and with one isotope of each element, but is held at 0.75 W/(m K).", "By the fitted force constants, the lowest optical mode at Γ is 69 cm⁻¹, with 69% of its kinetic energy on O and 31% on La; and the lowest mode of the waves that double the cell, at q = (0, 1/2, 1), is 63 cm⁻¹, with 84% of its kinetic energy on La and 16% on O. A mode can be low because its atoms are heavy, so these shares needn't show which atom is held most loosely.", "At 600 K its phonons are strongly damped. Heat then also shifts their frequencies, which is left out, and can change the value by a third or more.", "A separate calculation of its harmonic spectrum, by frozen waves, found no imaginary mode at its own wavevectors.", "The remaining notes are on the crystal's structure and ground state.", "Without a U, the gap in r²SCAN of a compound with moments on an open d shell can be several times too narrow.", "The ground state leaves out spin–orbit coupling, which is strong on Ru, and can change or remove the moments, and with them the order and any gap."]}, "run_times": {"this_property": ["Drawing of randomly displaced supercells: 1 s on 4 vCPUs (AMD EPYC).", "r²SCAN single point, 146 runs (spin-polarised): from 28 s (30 atoms, 50 k-points) to 5.2 min (50 atoms, 98 k-points) on 16 vCPUs (Intel Xeon), summing to 3.1 h.", "PBEsol+U single point, 5 runs (10 atoms, spin-polarised): from 8 s (80 k-points) to 25 s (7×7×7 k-mesh) on 4 vCPUs (Intel Xeon), summing to 64 s.", "PBEsol+U search for the lowest filling of the orbitals, 2 runs (10 atoms, 3×3×3 k-mesh, spin-polarised, light settings): 7 to 26 s each on 4 vCPUs (Intel Xeon).", "PBEsol+U relaxation (10 atoms, 80 k-points, spin-polarised, 5 steps): 19 s on 4 vCPUs (Intel Xeon).", "PBEsol+U single point with band energies (10 atoms, 7×7×7 k-mesh, bands at 93 k-points, spin-polarised): 5 s on 16 vCPUs (AMD EPYC).", "PBEsol+U single point with band energies, 2 runs (10 atoms, 7×7×7 k-mesh, spin-polarised): 20 s (bands at 30 k-points) and 31 s (bands at 52 k-points) on 4 vCPUs (Intel Xeon).", "PBEsol+U DFPT permittivity and Born charges with their ground state (10 atoms, 6×6×6 k-mesh, further k-points of its own for the field's response, spin-polarised): 42 s on 16 vCPUs (Intel Xeon).", "phono3py and FourPhonon, phonon Boltzmann transport with three-phonon scattering and randomly sampled four-phonon processes, after a fit of force constants to given forces (10 atoms, 1,215 three-phonon q-points): 3.2 min on 16 vCPUs (AMD EPYC).", "Together these used 50 vCPU-hours."]}}